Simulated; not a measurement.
{"formula": "CaZrTeO6", "space_group": "P312", "property": "elastic stiffness", "method": {"name": "r²SCAN, from the stresses under strains of about 1% with the atoms relaxed, at 0 K", "program": "dft", "known_error": "In our tests of r²SCAN on semiconductors and insulators without moments, the bulk modulus was typically 6% from the measured one (167 crystals), and the shear modulus 4%, mostly too high (57)."}, "notes": ["The constants are the independent ones, in Voigt's notation, with x along a and y in the plane of a and b.", "The first three moduli are a polycrystal's, as Hill's means of Reuss's and Voigt's bounds, and they give the sound speeds and the Debye temperature. The hydrostatic bulk modulus is a single crystal's, in the limit of zero pressure. The minimum conductivity is Cahill's estimate of what vibrations alone would carry in the same solid fully disordered, at high temperature, and isn't the crystal's.", "An elastically stable crystal can still have unstable vibrations.", "The values leave out spin–orbit coupling.", "The remaining notes are on the crystal's structure and ground state.", "The crystal lies 49 meV per atom above another structure of this formula, one from our own calculations in space group Pna2_1.", "The gap in r²SCAN is typically 20 to 30% too narrow, by our tests."], "structure": {"cell": {"a": 5.371, "c": 4.937}, "sites": [["Ca", "1a", 0, 0, 0], ["Zr", "1d", "1/3", "2/3", 0.5], ["Te", "1f", "2/3", "1/3", 0.5], ["O", "6l", 0.3791, 0.024, 0.7173]], "relaxed_in": "r²SCAN", "starting_structure": "a calculated one, made by putting other elements into a structure from the Materials Project or the Crystallography Open Database and relaxing it with the learned potential PET-OMat"}, "values": {"bulk_modulus_GPa": 103, "shear_modulus_GPa": 49.9, "young_modulus_GPa": 129, "poisson_ratio": 0.29, "elastically_stable": true, "elastic_constants_GPa": {"C11": 239, "C12": 121, "C13": 54.5, "C33": 105, "C44": 42.0, "C15": -8.1}, "density_g_per_cm3": 4.78, "hydrostatic_bulk_modulus_GPa": 90.6, "bulk_modulus_bounds_GPa": [90.6, 116], "shear_modulus_bounds_GPa": [47.5, 52.3], "universal_anisotropy_index": 0.78, "bulk_over_shear_modulus": 2.07, "young_moduli_along_x_y_z_GPa": [168, 168, 88.8], "linear_compressibilities_along_x_y_z_per_TPa": [1.59, 1.59, 7.85], "longitudinal_sound_speed_km_per_s": 5.96, "transverse_sound_speed_km_per_s": 3.23, "mean_sound_speed_km_per_s": 3.61, "debye_temperature_K": 449, "minimum_lattice_thermal_conductivity_W_per_m_K": 1.2}, "ground_state": {"method": "r²SCAN", "program": "dft", "energy_above_hull_meV_per_atom": 49, "magnetic_order": "none"}, "run_times": {"this_property": ["r²SCAN relaxation in a fixed cell for the elastic constants, 4 runs (9 atoms, 150 k-points, 5 steps): 9 to 12 s each on 16 vCPUs, summing to 42 s.", "r²SCAN relaxation in a fixed cell for the elastic constants (9 atoms, 150 k-points, 1 step): 9 s on 4 vCPUs (Intel Xeon).", "Together these used 12 vCPU-minutes."]}}